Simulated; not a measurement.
{"formula": "PbS3O10", "space_group": "Pbcn", "property": "band gap", "method": {"name": "HSE06, without phonons or spin–orbit coupling, but for the values that name the coupling", "program": "dft", "known_error": "In our tests on 56 compounds of Tl, Pb or Bi, HSE06 without spin–orbit coupling missed the measured gap by 0.5 eV on average, and was usually too wide."}, "notes": ["HSE06's band edges were sought on its k-mesh, at points where the ground state's bands lie at or near their edges, and where its own levels pointed to a narrower gap. So a place that symmetry doesn't fix is usually taken from those bands, and is only rough.", "The change that spin–orbit coupling makes to the gap is from HSE06 made self-consistent with it.", "HSE06's band edges weren't searched for again with the coupling, so its gap with that may really be narrower.", "In our tests on 16 gaps under 4 eV, HSE06 with the coupling was 0.2 eV narrower than measured on average, and it can be 1 eV narrower in an ionic crystal.", "Coordinates of k are in the reciprocal axes of the conventional cell."], "caution": "The crystal's structure or ground state is in some doubt; see the notes after the results.", "structure": {"cell": {"a": 11.059, "b": 8.636, "c": 8.049}, "sites": [["Pb", "4c", 0, 0.211, 0.25], ["S", "4c", 0, 0.7857, 0.25], ["S", "8d", 0.1745, 0.4302, 0.597], ["O", "8d", 0.0071, 0.13, 0.9022], ["O", "8d", 0.1037, 0.4292, 0.0992], ["O", "8d", 0.1122, 0.3236, 0.755], ["O", "8d", 0.1608, 0.3368, 0.45], ["O", "8d", 0.2052, 0.0569, 0.1623]], "relaxed_in": "r²SCAN", "starting_structure": "a calculated one from the Materials Project"}, "values": {"band_gap_eV": 6.72, "gap_type": "indirect", "valence_top_at": "zone-boundary point k = (0, 0.5, 0)", "conduction_bottom_at": "near k = (0.32, 0.5, 0.48)", "least_direct_gap_eV": 6.76, "least_direct_gap_at": "near k = (0.3, 0.5, 0.4)", "band_gap_with_spin_orbit_eV": 5.88, "least_direct_gap_with_spin_orbit_eV": 5.92}, "ground_state": {"method": "r²SCAN", "program": "dft", "energy_above_hull_meV_per_atom": 0, "band_gap_eV": 5.6, "band_gap_with_spin_orbit_eV": 4.77, "magnetic_order": "none"}, "notes_on_the_results": {"notes": ["The remaining notes are on the crystal's structure and ground state.", "The ground state's band edges weren't searched for again with spin–orbit coupling, so its gap with that may be too wide."]}, "run_times": {"this_property": ["HSE06 single point with band energies (56 atoms, 8 k-points, bands at 6 k-points): 28 s on 32 vCPUs (AMD EPYC).", "HSE06 single point with band energies (56 atoms, 4 k-points, bands at 3 k-points): 33 s on 16 vCPUs (Intel Xeon).", "HSE06+SOC single point with band energies (56 atoms, 4 k-points, bands at 3 k-points): 1.9 min on 32 vCPUs (AMD EPYC).", "Together these used 84 vCPU-minutes."]}}